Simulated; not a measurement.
{"formula": "Hf7ZrO16", "space_group": "P1", "property": "surface energy and band edges", "of": {"face": "(1 0 0)", "terminations": ["half a plane of O, with O at 0.29 Å, O at 0.42 Å, O at 0.53 Å, HfO at 1.06 Å and Hf at 1.16 Å beneath it as cut", "half a plane of O, with 2 O at 0.81 Å, O at 1.17 Å, Hf at 1.60 Å, Hf at 1.70 Å and Zr at 1.79 Å beneath it as cut"]}, "method": {"name": "r²SCAN on a slab", "program": "dft"}, "notes": ["The cut leaves half of one plane on each side, and a face that ends in a whole plane can have very different values.", "The cut breaks 14.3 Hf–O (2.03 to 2.23 Å) and 2.2 Zr–O (2.26 Å) bonds per nm², for the two new faces together.", "The slab's two sides differ, so its energy and stress are their means, and any pair of numbers is in the order of the terminations.", "The slab is bare and stoichiometric. A learned potential (PET-OMat) chose its cut.", "The values leave out spin–orbit coupling.", "The remaining notes are on the crystal's structure and ground state.", "The gap in r²SCAN is typically 20 to 30% too narrow, by our tests."], "caution": "Some of these results are doubtful; see the notes after them.", "values": {"mean_surface_energy_J_per_m2": null, "ionisation_energy_eV": null, "electron_affinity_eV": null}, "structure": {"cell": {"a": 7.137, "b": 7.146, "c": 7.276, "alpha": 119.25, "beta": 119.16, "gamma": 90.33}, "sites": [["Hf", "1a", 0, 0, 0], ["Hf", "1a", 0.0167, 0.0165, 0.4999], ["Hf", "1a", 0.0326, 0.5323, 0.5653], ["Hf", "1a", 0.0493, 0.5493, 0.065], ["Hf", "1a", 0.4997, 0.4991, 0.0001], ["Hf", "1a", 0.5324, 0.0313, 0.5646], ["Hf", "1a", 0.5497, 0.0486, 0.0646], ["Zr", "1a", 0.5174, 0.5161, 0.5013], ["O", "1a", 0.0004, 0.8604, 0.6645], ["O", "1a", 0.1216, 0.3709, 0.7642], ["O", "1a", 0.1782, 0.928, 0.3012], ["O", "1a", 0.1861, 0.5481, 0.398], ["O", "1a", 0.3207, 0.1787, 0.1639], ["O", "1a", 0.3693, 0.7268, 0.8975], ["O", "1a", 0.389, 0.1384, 0.8005], ["O", "1a", 0.4096, 0.6602, 0.2634], ["O", "1a", 0.5011, 0.359, 0.6654], ["O", "1a", 0.6224, 0.8726, 0.7653], ["O", "1a", 0.6784, 0.4272, 0.2992], ["O", "1a", 0.6877, 0.0481, 0.3991], ["O", "1a", 0.8202, 0.6811, 0.1643], ["O", "1a", 0.8688, 0.2279, 0.8988], ["O", "1a", 0.8918, 0.6402, 0.802], ["O", "1a", 0.9104, 0.1598, 0.2646]], "relaxed_in": "r²SCAN", "starting_structure": "an ordered model of a disordered alloy, made by putting other elements into a structure from the Materials Project or the Crystallography Open Database and relaxing it with the learned potential PET-OMat", "slab": {"atoms": 144, "thickness_A": 17.7, "surface_cell": {"a": 7.28, "b": 12.47, "gamma": 91.3}}}, "ground_state": {"method": "r²SCAN", "program": "dft", "energy_above_hull_meV_per_atom": 20, "magnetic_order": "none"}, "notes_on_the_results": {"notes": ["As cut, the slab has an electric field inside, from a polar cut or from charge that passes between its sides, and it wasn't relaxed. Another termination of this face needn't have one. Such a field tilts a slab's levels, and makes its energy depend on its thickness. So its figures are unreliable, and none is given as a value."], "on_the_method": {"known_error": "None applies, since it gives no value."}}, "run_times": {"this_property": ["The learned potential PET-OMat, first guess at the structure, which DFT may not use (24 atoms): 11 s on 4 vCPUs (Intel Xeon).", "The learned potential PET-OMat, screening and relaxations of candidate slabs, 6 runs (at most 128 atoms): from 76 s (1 face) to 4.9 min (13 faces) on 16 vCPUs, summing to 19 min.", "r²SCAN single point, 49 runs: from 21 s (96 atoms, 2 k-points, cell with vacuum) to 22 min (144 atoms, 40 k-points, cell with vacuum) on 16 vCPUs (AMD EPYC), summing to 3.9 h.", "r²SCAN single point, 8 runs: from 21 s to 46 s (both of those: 24 atoms, 45 k-points) on 4 vCPUs (AMD EPYC), summing to 4.4 min.", "r²SCAN relaxation in a fixed cell, 8 runs (cell with vacuum): from 30 s (48 atoms, 9 k-points, 5 steps) to 6.1 min (144 atoms, 6 k-points, 8 steps) on 16 vCPUs (AMD EPYC), summing to 16 min.", "r²SCAN single point with band energies, 4 runs (cell with vacuum): from 83 s (72 atoms, 9 k-points, bands at 20 k-points) to 6.4 min (144 atoms, 6 k-points, bands at 17 k-points) on 16 vCPUs (AMD EPYC), summing to 14 min.", "r²SCAN single point with band energies (24 atoms, 3×3×3 k-mesh, bands at 1 k-point): 26 s on 4 vCPUs (AMD EPYC).", "HSE06 single point with band energies (24 atoms, 3×3×3 k-mesh, bands at 3 k-points): 58 s on 16 vCPUs (AMD EPYC).", "HSE06 single point, 3 runs (cell with vacuum): from 12 min (48 atoms, 4 k-points) to 97 min (96 atoms, 2 k-points) on 16 vCPUs (AMD EPYC), summing to 2.0 h.", "HSE06 single point, unfinished (72 atoms, 4 k-points, cell with vacuum): 5.0 h on 16 vCPUs (AMD EPYC).", "Together these used 190 vCPU-hours.", "These runs were for 15 cuts of its faces together."]}}